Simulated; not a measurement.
{"formula": "Sr2Ir4Ga3Sn", "space_group": "P-4m2", "property": "optical response and colour of a metal", "method": {"name": "r²SCAN", "program": "dft", "known_error": "In our tests on 21 metals, its reflectance near 633 nm missed the measured one by 4 percentage points in the median, but by 19 to 28 in copper, TiN and AuAl₂, and in an earlier test by 38 in VN."}, "notes": ["The spectrum is that of independent particles, without local fields or spin–orbit coupling. The free electrons' damping isn't calculated, but taken as 0.1 eV. The transitions between bands are smeared by 0.1 eV, and their lifetimes, which would smooth peaks and dips, are left out.", "A reflectance is a flat surface's at normal incidence, and the colour is that of its mirror reflection in daylight. They and ε are means over polarisations. The film is free-standing and has that mean ε, and the sunlight is AM1.5G. The sphere is far smaller than the wavelength, and a value for a range is a mean over photon energy.", "The lowest plasmon is taken as the first energy at which ε₁ rises through zero with an ε₂ under 2, or under 5 if that zero is sharp. The strongest peak of energy loss can lie far higher. Over 8 eV ε₁ often grazes zero, so the plasmon can be many eV wide, and another zero could have counted. Its energy hasn't been tested against measurement."], "values": {"unscreened_plasma_energy_of_free_electrons_eV": 4.17, "least_unscreened_plasma_energy_over_polarisations_eV": 2.81, "polarisation_of_plasmon_and_onset": "across c", "lowest_plasmon_eV": 13.01, "interband_onset_eV": null, "reflectance_percent": {"450 nm": 55, "550 nm": 61, "633 nm": 60, "650 nm": 60}, "permittivity_at_633_nm": {"ε1": -4.2, "ε2": 24}, "interband_ε2": {"0.5 eV": 43, "0.75 eV": 30, "1 eV": 28, "1.25 eV": 26, "1.5 eV": 27, "2 eV": 23, "3 eV": 9.4, "5 eV": 5.2}, "plasmonic_quality_−ε1/ε2_at_633_nm": 0.17, "colour_CIELAB": {"L*": 82, "a*": -1, "b*": 4, "C*": 5}, "sunlight_absorbed_by_an_opaque_piece_percent": 40, "daylight_through_a_10_nm_film_percent": 23, "width_of_hyperbolic_range_eV": 0.0, "absorption_of_a_small_sphere_in_water_um2_per_um3": {"400 to 700 nm": 19, "700 to 1350 nm": 5.4}, "mean_interband_ε2_from_800_to_2500_nm": 29}, "structure": {"cell": {"a": 4.36, "c": 10.42}, "sites": [["Sr", "2g", 0, 0.5, 0.234], ["Ir", "1a", 0, 0, 0], ["Ir", "1b", 0.5, 0.5, 0], ["Ir", "2g", 0, 0.5, 0.636], ["Ga", "1c", 0.5, 0.5, 0.5], ["Ga", "2g", 0, 0.5, 0.881], ["Sn", "1d", 0, 0, 0.5]], "relaxed_in": "r²SCAN", "starting_structure": "a calculated one from the Alexandria database"}, "ground_state": {"method": "r²SCAN", "program": "dft", "energy_above_hull_meV_per_atom": 53, "magnetic_order": "none"}, "notes_on_the_results": {"notes": ["The free electrons' plasma energy is 4.17 eV (4.7 across c and 2.8 along c). The plasmon is given for light polarised across c, where the crystal conducts best. That polarisation's ε₁ first rises through zero at 1.17 eV, but with an ε₂ of 19 that is too damped to count as a plasmon. The lowest zero that is sharp, or has little loss, is the plasmon at 13.01 eV. By axis, the lowest plasmons are: none under 8 eV (a zero at 1.17 eV is too damped) across c and 6.51 eV (a zero at 0.36 eV is too damped) along c.", "For light polarised across c, the ε₂ of the transitions between bands is already over 1 at 0.3 eV, the lowest energy that is looked at, so no onset is given. A clear window, in which it stays under 1 just above the plasmon, is looked for only where the plasmon lies under 5 eV.", "The absorption of a small sphere of it in water has no strong, clear peak between 0.5 and 5 eV, but rises to 68 μm² per μm³ by 5 eV. The sphere's plasmon needs ε₁ near −3.5 and a small ε₂.", "From 0.37 eV to 1.17 eV, ε₁ is negative for one polarisation and positive for another, and that is the widest of several such stretches. But to count as hyperbolic it has to be larger in size than ε₂ in both, and no such range is 0.05 eV wide. Within that stretch it comes nearest at 0.85 eV, where ε is −18 + 22i across c and 12 + 47i along c."]}, "run_times": {"this_property": ["r²SCAN single point with independent-particle optics (10 atoms, 294 k-points, 147-point k-mesh for the optics, 162 bands, k·p interpolation between the k-points): 2.1 min on 4 vCPUs (AMD EPYC)."]}}